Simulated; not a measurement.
{"formula": "CaZr2Rh3", "space_group": "P4/mmm", "property": "orbital make-up of the electronic states", "method": {"name": "r²SCAN, with Löwdin's projections of the states", "program": "our DFT code", "known_error": "In our tests on 61 crystals, our DFT code and VASP agreed within 0.05 eV on a centre and 1 point on a share nine times in ten, but another choice of orbitals often changes a share by 10 to 60% of itself, and typically moves a centre by 0.1 eV, or by 0.3 for an early metal's d and 0.7 for a metal's p."}, "notes": ["Our DFT code projects the states on free atoms' orbitals, made orthogonal by Löwdin's method, and our own script averages over energy, so counts and shares are approximate.", "A shell's centre is the mean energy of the middle 80% of its filled states, over all its element's atoms, and its marks are the means around their 10% and 90% points. Its count includes its share of the bonds, so a formally empty shell has one too.", "Energies are from the Fermi level, and states are counted down to −12 eV, or −17 for Zr 4d. A shell may have gaps between its marks, so its centre is a mean and needn't be a level. Weight in a distant band can pull a mark far out, and the centre too.", "Densities of states are of both spins, and are converged to about 5%, except beside narrow peaks and in dips. Those at the Fermi level are averaged over about 0.1 eV, so beside a steep edge they take in its tail.", "The rest of the states lies in shells that aren't named, such as most elements' outer s, or in no orbital, as between the atoms. Most metals' empty p shells aren't projected on, so their neighbours' counts and shares take in part of that weight.", "The empty d shell of Ca is projected on for the shares, and not for the counts.", "The d shell of Ca is wide enough to take in part of the neighbours' states, so its weight at the Fermi level can be too high."], "values": {"filled_shells": {"Zr 4d": {"electrons_per_atom": 2.9, "centre_eV": -3.14, "lower_mark_eV": -4.6, "upper_mark_eV": -0.8}, "Rh 4d": {"electrons_per_atom": 8.4, "centre_eV": -2.87, "lower_mark_eV": -4.2, "upper_mark_eV": -1.5}}, "states_at_the_fermi_level_per_eV_per_atom": 0.52, "mean_states_per_eV_per_atom_in_ranges_from_the_fermi_level": {"−1.5 to 0 eV": 0.49, "−0.3 to 0 eV": 0.55, "0 to 0.3 eV": 0.6, "0 to 1.5 eV": 0.86}, "shares_at_the_fermi_level_percent": {"Rh 4d": 39, "Zr 4d": 33, "Ca 3d": 9, "the rest": 20}, "states_at_the_fermi_level_per_eV_per_atom_of_its_element": {"Ca 3d": 0.27, "Zr 4d": 0.51, "Rh 4d": 0.4}}, "structure": {"cell": {"a": 3.28, "c": 10.456}, "sites": [["Ca", "1a", 0, 0, 0], ["Zr", "2g", 0, 0, 0.3374], ["Rh", "1d", 0.5, 0.5, 0.5], ["Rh", "2h", 0.5, 0.5, 0.2031]], "relaxed_in": "r²SCAN", "starting_structure": "a calculated one from the Alexandria database"}, "ground_state": {"method": "r²SCAN", "program": "our DFT code", "energy_above_hull_meV_per_atom": 1, "magnetic_order": "none"}, "notes_on_the_results": {"notes": ["Within 1.5 eV of the Fermi level the density of states, per eV and atom and averaged over about 0.1 eV, is highest (1.08) at +0.85 eV. Within 1.5 eV of the Fermi level it is lowest (0.33) at −0.60 eV."]}, "run_times": {"this_property": ["Our DFT code, r²SCAN single point with density of states, 2 runs (6 atoms, 484 k-points, 2,800-point k-mesh for the density of states): 35 to 38 s each on 4 vCPUs (AMD EPYC).", "Of these, the runs added for the analysis of the shells (methods run: r²SCAN) used 2.5 vCPU-minutes.", "Of these, the runs added for the analysis of the Fermi level (methods run: r²SCAN) used 2.3 vCPU-minutes.", "A calculation may also rest on runs that weren't added for it."]}}